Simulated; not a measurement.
{"what": "The least recoil energy that knocks C off a surface, as in sputtering and in the ion step of plasma atomic layer etching", "surface": "4H-SiC(0001), with one H on each top Si atom", "kick": "It's given to the C atom, 50° from the outward normal, towards one azimuth that was drawn at random from those with no atom straight ahead.", "series": "Other records change the material, its ending, the modifier, its coverage, the kicked atoms or the angle.", "method": "Born–Oppenheimer molecular dynamics in plane-wave PAW DFT, with r²SCAN in VASP, a cutoff of 400 eV and no dipole correction. It has a shifted 2×2 mesh, Gaussian smearing of 0.08 eV, whose free energy it follows, and the PAW files C, H and Si.", "search": "The kicked atoms are given one common velocity, and the rest start still, at 0 K. Velocity Verlet moves them on VASP's forces, with no thermostat and a time step that keeps each move under about 0.1 Å. As bonds stretch, the electrons are solved again from spin-polarised starts, and a lower state is taken. A trial near the threshold then goes back to about where that state became the lower. The energy that it still gains is added to the outward motion of the kicked atoms and their ligands. A trial ends once the leading atom has turned back, or has come clear, with whatever it carries, by 2.5 Å more than the covalent radii's sum and at least 4 Å, or by 0.8 Å less once it's over the whole slab and pulled by under 0.2 eV/Å. One that does neither in 1.6 ps or 700 steps, or that nears the slab's next image, counts as not leaving. One that is clear counts as leaving if it has energy to spare. That is its kinetic energy along the normal, less the binding that remains and the numerical drift of the total energy, of which a hot molecule, or one with atoms that weren't kicked, is charged only its rise's share. The binding comes from the slab and the fragment calculated apart, each neutral and as it stands. Kicks are tried until one that takes it off and one that doesn't lie within 6%. That assumes that a stronger kick never does less, which can fail where the atom runs into others or can take them with it. Where that seemed likely, a weaker kick was tried too.", "limits": "This is one site and one direction, and counts only the first flight. What leaves is taken to be neutral, and the electrons stay in their lowest state that was found. Their total spin is free to change, which a real flight may be too quick for, and would then cost more. There are no vibrations, which would spread the threshold, and no spin–orbit coupling, which would lower it for a heavy open-shell atom. It isn't the ion energy at which sputtering begins, since an ion passes on only part of its energy, and that has to be turned outwards.", "check_against_measurements": "Three thresholds in r²SCAN were checked against electron-beam damage. A threshold's largest part is the energy to free an atom, which was checked by 24 elements' cohesive energies, without zero-point or spin–orbit terms. In r²SCAN those are a mean of 0.36 eV (6%) off, and the differences between elements 0.51 eV (25%), of which 94% have the right sign. The three thresholds meet the marks that were set beforehand, and those differences miss theirs, of 20%. Neither check has a surface of this sort, so it's unchecked.", "slab": "C₄₈H₂₄Si₄₈, over 98 Å². The slab was cut from the bulk crystal, with 4 bilayers and an H-capped back. The lowest bilayer and its H are held. It ends on a hexagonally stacked bilayer, which is one of this polytype's two sorts of terrace. Its lattice is r²SCAN+rVV10's, from our DFT code. Its free atoms were relaxed in r²SCAN in VASP, to a largest force of 0.01 eV/Å.", "threshold_in_r²SCAN": {"eV": 20.5, "between_eV": [19.96, 21.06], "found": "as the middle of those two kicks, to within 2.7%", "the_C_leaves_just_above_it_as": "C", "ratio_to_the_frozen_removal_energy": 1.55}, "the_kicked_atoms": {"about": "In r²SCAN, before the kick. Bonds are judged by distance, up to 1.25 times the covalent radii's sum, but none is counted between a compound's cations, and only one for an H on a non-metal. Bader's charges scatter by about 0.1 e between like atoms, and divide a bond between the host's own atoms unreliably.", "kicked_mass_Da": 12.0, "depth_of_the_C_under_the_highest_atom_Å": 2.1, "bonds_to_the_rest_Å": {"C–Si": [1.88, 1.88, 1.88, 1.9]}, "in_the_way": "Going straight, a kicked C would pass 1.35 Å from Si 88. They're 1.88 Å apart at rest, and their covalent radii sum to 1.87. So it probably has to squeeze past, and the threshold may not be a measure of its bonds alone.", "Bader_charges_e": {"the_kicked_C": -2.73, "mean_of_the_atoms_that_hold_it": {"Si": 2.7}}, "the_slab's_gap_on_these_k_points_eV": 3.14}, "frozen_removal_energy": {"about": "The energy to take the kicked atoms far away with every atom frozen, theirs and the slab's, as single points on the r²SCAN structure. The slab and the free atoms are each neutral, and each the lowest that a few starting spins led to. The other methods start from r²SCAN's electronic states, and only rVV10 has long-range dispersion. Nothing relaxes, so it's more than a desorption energy.", "eV": {"r²SCAN": 13.23, "r²SCAN+rVV10": 13.32, "PBEsol": 13.35, "RPBE": 12.4, "HSE06": 13.4}, "the_methods": "agree that it costs energy", "spread_eV": 1.0, "spread_%_of_r²SCAN's": 7.6, "moments_in_r²SCAN_μB": {"free C": 2, "the slab that is left": 2.0}}, "trials_in_r²SCAN": [{"kick_eV": 19.96, "outcome": "the C turned back", "after_fs": 97, "steps_calculated": 106, "highest_rise_Å": 3.96, "gained_by_changes_of_spin_state_eV": 0.27, "drift_of_the_total_energy_%_of_the_kick": 0.2}, {"kick_eV": 21.06, "outcome": "C leaves", "after_fs": 89, "steps_calculated": 115, "highest_rise_Å": 5.35, "kinetic_energy_along_the_normal_eV": 0.87, "binding_that_remains_eV": 0.03, "spare_eV": 0.78, "gained_by_changes_of_spin_state_eV": 0.06, "drift_of_the_total_energy_%_of_the_kick": 0.3}, {"kick_eV": 29.28, "outcome": "C leaves", "after_fs": 45, "steps_calculated": 80, "highest_rise_Å": 4.83, "kinetic_energy_along_the_normal_eV": 5.13, "binding_that_remains_eV": 0.13, "spare_eV": 4.97, "drift_of_the_total_energy_%_of_the_kick": 0.1}], "the_slowest_flight_that_left": {"about": "In r²SCAN, after the kick of 21.06 eV. The rise, the kinetic energy and the pull are along the normal, for the centre of mass of the kicked atoms with any ligands that hung on them, less any that have broken away. Their moment is that within the PAW spheres, which hold only part of it.", "columns": ["fs", "rise_Å", "kinetic_energy_eV", "the_cell's_potential_energy_eV", "pull_back_eV_per_Å", "moment_μB"], "rows": [[4.67, 0.52, 6.37, 6.61, 5.93, 0.0], [10.02, 1.02, 4.89, 9.43, 0.75, 0.05], [16.2, 1.55, 4.37, 10.61, 1.49, 0.1], [22.5, 2.06, 3.56, 12.53, 2.15, 0.73], [28.93, 2.51, 2.72, 14.23, 1.52, 0.52], [37.51, 3.03, 1.91, 14.66, 1.73, 0.74], [47.19, 3.55, 1.9, 15.61, 1.22, 0.87], [56.82, 4.04, 1.42, 16.49, 0.74, 0.98], [68.33, 4.54, 1.03, 16.65, 0.43, 1.0], [80.17, 5.01, 0.93, 16.41, 0.25, 1.01]], "hardest_pull_eV_per_Å": 6.4, "at_a_rise_of_Å": 0.4, "as_C_comes_clear": {"angle_from_the_normal_deg": 34, "kinetic_energy_of_its_sideways_motion_eV": 0.4, "kinetic_energy_of_the_slab_eV": 3.02, "largest_move_of_an_atom_of_the_slab_Å": 1.56}}, "least_energy_of_a_particle_that_could_give_the_kick": {"about": "By the kinematics of one elastic head-on collision, from the r²SCAN threshold. They hold only for one direct hit from behind the atom, as by an electron that has crossed a thin foil, and aren't thresholds for a plasma's ions.", "an_ion_eV": {"He": 27.4, "Ne": 21.9, "Ar": 28.9, "Kr": 46.8, "Xe": 66.8}, "an_electron_keV": 102.0}, "tests_of_the_method": {"The frozen removal energy in r²SCAN on a Γ-centred 3×3 mesh": {"eV": 13.23, "difference_eV": 0.0, "difference_%": 0.0}}, "structure": {"about": "In Å, with atoms counted from 0.", "cell": [[10.652, 0.0, 0.0], [-5.326, 9.225, 0.0], [0.0, 0.0, 24.8]], "symbols": ["C", "C", "C", "C", "C", "C", "C", "C", "C", "C", "C", "C", "Si", "Si", "Si", "Si", "Si", "Si", "Si", "Si", "Si", "Si", "Si", "Si", "C", "C", "C", "C", "C", "C", "C", "C", "C", "C", "C", "C", "Si", "Si", "Si", "Si", "Si", "Si", "Si", "Si", "Si", "Si", "Si", "Si", "C", "C", "C", "C", "C", "C", "C", "C", "C", "C", "C", "C", "Si", "Si", "Si", "Si", "Si", "Si", "Si", "Si", "Si", "Si", "Si", "Si", "C", "C", "C", "C", "C", "C", "C", "C", "C", "C", "C", "C", "Si", "Si", "Si", "Si", "Si", "Si", "Si", "Si", "Si", "Si", "Si", "Si", "H", "H", "H", "H", "H", "H", "H", "H", "H", "H", "H", "H", "H", "H", "H", "H", "H", "H", "H", "H", "H", "H", "H", "H"], "positions": [[-2.663, 4.612, 3.098], [-2.663, 7.687, 3.098], [0.0, 0.0, 3.098], [0.0, 3.075, 3.098], [0.0, 6.15, 3.098], [2.663, 1.537, 3.098], [2.663, 4.612, 3.098], [2.663, 7.687, 3.098], [5.326, 0.0, 3.098], [5.326, 3.075, 3.098], [5.326, 6.15, 3.098], [7.989, 1.537, 3.098], [-1.775, 6.15, 3.729], [3.551, 0.0, 3.729], [0.888, 1.537, 3.729], [0.888, 4.612, 3.729], [0.888, 7.687, 3.729], [3.551, 3.075, 3.729], [3.551, 6.15, 3.729], [8.876, 0.0, 3.729], [6.214, 1.537, 3.729], [6.214, 4.612, 3.729], [-4.438, 7.687, 3.729], [-1.775, 3.075, 3.729], [-1.775, 6.15, 5.618], [3.551, 0.0, 5.618], [0.888, 1.537, 5.618], [0.888, 4.612, 5.618], [0.888, 7.687, 5.618], [3.551, 3.075, 5.618], [3.551, 6.15, 5.618], [8.877, 0.0, 5.618], [6.214, 1.537, 5.618], [6.214, 4.612, 5.618], [-4.438, 7.687, 5.618], [-1.775, 3.075, 5.618], [-2.663, 4.612, 6.244], [-2.663, 7.687, 6.244], [0.0, 0.0, 6.244], [0.0, 3.075, 6.244], [0.0, 6.15, 6.244], [2.663, 1.537, 6.244], [2.663, 4.612, 6.244], [2.663, 7.687, 6.244], [5.326, 0.0, 6.244], [5.326, 3.075, 6.244], [5.326, 6.15, 6.244], [7.989, 1.537, 6.244], [-2.662, 4.612, 8.13], [-2.662, 7.687, 8.13], [0.001, 0.0, 8.13], [0.001, 3.075, 8.13], [0.001, 6.15, 8.13], [2.664, 1.537, 8.13], [2.664, 4.612, 8.13], [2.664, 7.687, 8.13], [5.327, 0.0, 8.13], [5.327, 3.075, 8.13], [5.327, 6.15, 8.13], [7.99, 1.537, 8.13], [-0.887, 4.612, 8.763], [-0.887, 7.687, 8.763], [1.776, 0.0, 8.763], [1.776, 3.075, 8.763], [1.776, 6.15, 8.763], [4.439, 1.537, 8.763], [4.439, 4.612, 8.763], [4.439, 7.687, 8.763], [7.102, 0.0, 8.763], [7.102, 3.075, 8.763], [-3.55, 6.15, 8.763], [-0.887, 1.537, 8.763], [-0.887, 4.612, 10.658], [-0.887, 7.687, 10.658], [1.776, 0.0, 10.658], [1.776, 3.075, 10.658], [1.776, 6.15, 10.658], [4.439, 1.537, 10.658], [4.439, 4.612, 10.658], [4.439, 7.687, 10.658], [7.102, 0.0, 10.658], [7.102, 3.075, 10.658], [-3.55, 6.15, 10.658], [-0.887, 1.537, 10.658], [-2.662, 4.612, 11.272], [-2.662, 7.687, 11.272], [0.001, 0.0, 11.272], [0.001, 3.075, 11.272], [0.001, 6.15, 11.272], [2.664, 1.537, 11.272], [2.664, 4.612, 11.272], [2.664, 7.687, 11.272], [5.327, 0.0, 11.272], [5.327, 3.075, 11.272], [5.327, 6.15, 11.272], [7.99, 1.537, 11.272], [-2.663, 4.612, 2.0], [-2.663, 7.687, 2.0], [0.0, 0.0, 2.0], [0.0, 3.075, 2.0], [0.0, 6.15, 2.0], [2.663, 1.537, 2.0], [2.663, 4.612, 2.0], [2.663, 7.687, 2.0], [5.326, 0.0, 2.0], [5.326, 3.075, 2.0], [5.326, 6.15, 2.0], [7.989, 1.537, 2.0], [-2.662, 4.612, 12.761], [-2.662, 7.687, 12.761], [0.001, 0.0, 12.761], [0.001, 3.075, 12.761], [0.001, 6.15, 12.761], [2.664, 1.537, 12.761], [2.663, 4.612, 12.761], [2.663, 7.687, 12.761], [5.327, -0.001, 12.761], [5.327, 3.074, 12.761], [5.327, 6.149, 12.761], [7.99, 1.537, 12.761]], "held_atoms": [0, 1, 2, 3, 4, 5, 6, 7, 8, 9, 10, 11, 12, 13, 14, 15, 16, 17, 18, 19, 20, 21, 22, 23, 96, 97, 98, 99, 100, 101, 102, 103, 104, 105, 106, 107], "kicked_atoms": [72], "direction_of_the_kick": [0.748, 0.164, 0.643], "moves_of_over_0.2_Å_by_the_end_of_the_trial_at_21.06_eV": {"C 52": [-0.04, -0.01, 0.24], "Si 61": [0.07, 0.0, 0.29], "Si 63": [-0.06, 0.04, 0.2], "Si 64": [-0.04, 0.02, 0.23], "Si 71": [0.07, 0.06, 0.23], "C 72": [3.67, -0.36, 5.35], "C 73": [0.19, 0.17, 0.24], "C 75": [0.03, 0.08, 0.22], "C 76": [0.02, 0.01, 0.25], "C 77": [0.2, 0.09, -0.13], "C 79": [0.16, 0.0, -0.12], "C 80": [0.19, 0.13, 0.04], "C 83": [0.16, -0.12, 0.24], "Si 84": [0.39, 0.02, -0.51], "Si 86": [0.25, -0.1, 0.02], "Si 87": [0.31, -0.37, 0.66], "Si 88": [0.26, 0.33, 0.63], "Si 89": [0.23, -0.03, -0.05], "Si 90": [0.16, 0.05, 0.13], "Si 91": [0.19, 0.16, -0.02], "Si 92": [0.26, 0.17, 0.03], "Si 93": [0.16, 0.12, -0.05], "Si 94": [0.2, 0.01, -0.04], "H 108": [1.2, 0.01, -0.74], "H 110": [0.27, -0.19, 0.01], "H 111": [0.87, -1.29, 0.17], "H 112": [0.83, 1.3, 0.19], "H 113": [0.59, -0.06, -0.08], "H 115": [0.51, 0.15, -0.05], "H 116": [0.32, 0.18, 0.03], "H 117": [0.09, 0.21, -0.05]}}, "run_times": ["r²SCAN relaxation in VASP (120 atoms): 690 s on 32 vCPUs (Intel Xeon).", "single point in VASP (r²SCAN), 6 runs (119 to 120 atoms): 85 to 673 s each on 32 vCPUs (AMD EPYC, Intel Xeon).", "single points of a free atom or molecule in VASP, in several spin states (r²SCAN) (1 atoms): 94 s on 16 vCPUs (AMD EPYC).", "a leg of a r²SCAN trajectory in VASP, 11 runs (120 atoms): 4,234 to 6,507 s each on 32 vCPUs (AMD EPYC, Intel Xeon).", "single points in VASP (r²SCAN, r²SCAN+rVV10, PBEsol, RPBE), 2 runs (119 to 120 atoms): 149 to 366 s each on 32 vCPUs (Intel Xeon).", "single points of a free atom or molecule in VASP, in several spin states (r²SCAN, r²SCAN+rVV10, PBEsol, RPBE) (1 atoms): 43 s on 16 vCPUs (AMD EPYC).", "r²SCAN single point in VASP, with Bader's charges by critic2 (120 atoms): 109 s on 32 vCPUs (AMD EPYC).", "single points in VASP (r²SCAN, HSE06), 2 runs (119 to 120 atoms): 1,027 to 11,517 s each on 32 vCPUs (AMD EPYC).", "single points of a free atom or molecule in VASP, in several spin states (r²SCAN, HSE06) (1 atoms): 45 s on 16 vCPUs (AMD EPYC)."]}